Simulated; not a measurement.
{"formula": "ZnV2O6", "space_group": "C2/m", "property": "lattice thermal conductivity", "of": {"temperature_K": 300}, "method": {"name": "the phonons' Boltzmann equation with three-phonon, four-phonon and isotope scattering, and wave-like tunnelling between branches, on forces from r²SCAN", "program": "The DFT code, phono3py 4.13 and FourPhonon 1.3, with our own scripts for the force constants", "known_error": "In our tests near 300 K, some in PBEsol, crystals that were too anharmonic for this method or had imaginary modes came out at 0.3 to 4 times the measured value."}, "notes": ["Wavevectors q are in the reciprocal axes of the conventional cell.", "The remaining notes are on the crystal's structure and ground state.", "A measured crystal that otherwise matches it is reported with a distortion to a lower symmetry, which the calculated one lacks.", "In our tests on thirteen oxides of pentavalent V, the gap in r²SCAN was from 13% narrower than the measured one to 30% wider, and more often wider."], "caution": "Some of these results are doubtful; see the notes after them.", "values": {"conductivity_W_per_m_K": null}, "structure": {"cell": {"a": 9.265, "b": 3.477, "c": 6.633, "beta": 110.34}, "sites": [["Zn", "2a", 0, 0, 0], ["V", "4i", 0.1958, 0, 0.6607], ["O", "4i", 0.0379, 0, 0.7276], ["O", "4i", 0.3059, 0, 0.4325], ["O", "4i", 0.3458, 0, 0.8888]], "relaxed_in": "r²SCAN", "starting_structure": "a measured one from the Crystallography Open Database"}, "ground_state": {"method": "r²SCAN", "program": "dft", "energy_above_hull_meV_per_atom": 4, "magnetic_order": "none"}, "notes_on_the_results": {"notes": ["The conductivity isn't settled, since at 300 K the calculated widths of its phonons are on average 8.9% of their frequencies, and we trust this perturbation theory only up to 8%. The fitted force constants give no imaginary phonon.", "The solution itself came to 2.46 W/(m K), as a mean over directions. That and the figures below may be far off, and count as no values. In our tests, crystals that were too anharmonic mostly came out at 0.4 to 0.9 times their measured conductivities, but CuI at 4 times. The force constants were fitted to the forces in 158 randomly displaced supercells, with Born charges found by perturbation theory with r²SCAN.", "By direction, the solution came to 1.97 W/(m K) along a, 3.85 along b and 1.82 along c, and its principal values are 1.39, 2.14 and 3.85. The lowest lies 29° from the normal to a and b.", "The heat capacity is 2.72 MJ/(m³ K). In displacements as large as classical thermal motion's, the cubic forces are 15% of the harmonic ones. The strongest bonds set that figure, which says little of a loosely held atom. Over all the modes, most of which carry little heat, the phonons' widths are on average 8.9% of their frequencies. Four-phonon collisions make 19% of the scattering of those that carry the heat.", "Half of the heat is carried by phonons below 209 cm⁻¹, and nine tenths below 672, in a spectrum that reaches 982. Half is carried by free paths of over 1.8 nm, in modes that hold 3.9% of the heat capacity. Half is carried by phonons that are faster than 3.2 km/s, and half by those that live longer than 0.46 ps. These medians follow whichever modes still carry the heat, so more scattering can raise them. Those figures are of the mean over directions. In the worst one, half of the heat is carried by modes that hold 1.9% of the heat capacity, and the carriers' velocities have a median component that way of 1.8 km/s, and their lifetimes a median of 0.51 ps. In the best, those are 3.5%, 3.3 km/s and 0.40 ps.", "By frequency, in steps of 100 cm⁻¹ from zero, the shares of the heat are 38, 12, 7, 11, 11, 5, 8 and 4%, with 4% above 800. By branch, counted from the lowest at each wavevector, the first 6 carry 12, 15, 11, 5, 1 and 2%, and the other 21 together 54%.", "These are the 8 modes with the largest shares of the heat on this mesh of 1,050 wavevectors, each with its number of equivalent wavevectors, its frequency, speed and lifetime, and their joint share: branch 2 at q = (0, 1/15, 0), ×2, 24 cm⁻¹, 3.8 km/s, 56 ps, 5.5%; branch 3 at q = (1/5, 0, 0), ×2, 39 cm⁻¹, 5.2 km/s, 13 ps, 2.8%; branch 3 at q = (0, 0, 1/7), ×2, 40 cm⁻¹, 6.0 km/s, 6.2 ps, 1.8%; branch 1 at q = (1/5, 0, −1/7), ×2, 29 cm⁻¹, 3.6 km/s, 15 ps, 1.7%; branch 2 at q = (0, 2/15, 0), ×2, 48 cm⁻¹, 3.9 km/s, 18 ps, 1.4%; branch 3 at q = (1/5, 0, −1/7), ×2, 56 cm⁻¹, 6.3 km/s, 4.4 ps, 1.4%; branch 1 at q = (1/5, 0, 0), ×2, 15 cm⁻¹, 3.2 km/s, 15 ps, 1.3%; branch 1 at q = (1/5, 0, −2/7), ×2, 32 cm⁻¹, 3.6 km/s, 15 ps, 1.1%. The modes nearest Γ also stand for the longer waves that the mesh misses, so their shares, and those of the lowest frequencies, depend on the mesh. The four-phonon rates are sampled at random, so the lifetime and share of a mode that is scattered mostly that way can be far off.", "It would be 25% higher without four-phonon scattering, the same with one isotope of each element, and 2% lower by relaxation times, which treat every collision as resisting the flow. Tunnelling between modes gives 23% of it, or 0.57 W/(m K), which is left out of the shares of the heat above. Tunnelling isn't calculated again for any figure in grains, with one isotope or without four-phonon scattering. Our own correction for the longest sound waves, which phono3py's mesh samples poorly, gives 6% of the conductivity. In grains of 100 nm, whose walls scatter every phonon, it is 2.25 W/(m K), or 91% as much.", "At 300 K its phonons are strongly damped. Heat then also shifts their frequencies, which is left out, and can change the value by a third or more.", "A separate calculation of its harmonic spectrum, by frozen waves, found no imaginary mode at its own wavevectors.", "The remaining notes are on the crystal's structure and ground state.", "The crystal's relaxation began in space group C2 with 9 atoms in the primitive cell, and ended within 0.03 Å of the higher symmetry of space group C2/m."]}, "run_times": {"this_property": ["Drawing of randomly displaced supercells: 2 s on 4 vCPUs (AMD EPYC).", "r²SCAN single point, 162 runs: from 6 s (27 atoms, 12 k-points) to 20 s (45 atoms, 2×2×2 k-mesh) on 4 vCPUs (AMD EPYC), summing to 31 min.", "r²SCAN DFPT permittivity and Born charges with their ground state (9 atoms, 144 k-points, further k-points of its own for the field's response): 5 s on 16 vCPUs (AMD EPYC).", "phono3py and FourPhonon, phonon Boltzmann transport with three-phonon scattering and randomly sampled four-phonon processes, after a fit of force constants to given forces (9 atoms, 1,050 three-phonon q-points): 5.7 min on 16 vCPUs (AMD EPYC).", "Together these used 3.6 vCPU-hours."]}}